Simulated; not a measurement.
{"formula": "La3Ni7Pd2", "space_group": "R-3m", "property": "relaxed structure and formation energy", "method": {"name": "r²SCAN", "program": "dft", "known_error": "On alloys and other crystals with few anions or none in our tests, it missed measured formation enthalpies by 0.05 eV per atom and volumes by 1.5% on average. Its competing phases and elements may have used any of our builds. Put on one zero, their energies agreed within 0.13 meV per atom in nine of ten, but about one magnetic run in fifty ended in another state."}, "notes": ["A learned potential took the relaxation's first steps, and DFT finished it. No distortion of lower symmetry was looked for, except any that an order of spins or orbitals brings, so the crystal may be unstable against one.", "The hull is built from a list of measured and predicted phases of these elements, in the same method. Most of those were relaxed by a learned potential and then loosely by DFT, which in a few left the potential's cell as it was.", "In our tests the cohesive energies of 22 transition metals missed by 0.4 eV per atom on average, and a compound carries its elements' errors in proportion.", "The states at the Fermi level are averaged over about 0.1 eV.", "A label such as La1 counts that element's sites, in the structure's order.", "The formation energy is relative to double hcp La, ferromagnetic fcc Ni and fcc Pd (ferromagnetic in r²SCAN, unlike the real metal; the moments lower that metal by about 10 meV per Pd atom).", "Our list of phases has no other structure of this formula, so none was compared."], "structure": {"cell": {"a": 5.096, "c": 25.5}, "sites": [["La", "3a", 0, 0, 0], ["La", "6c", 0, 0, 0.1378], ["Ni", "3b", 0, 0, 0.5], ["Ni", "18h", 0.1656, 0.8344, 0.4188], ["Pd", "6c", 0, 0, 0.3322]], "relaxed_in": "r²SCAN", "before_relaxation": {"source": "a calculated one from the Alexandria database", "space_group": "R-3m", "cell": {"a": 5.144, "c": 25.703}, "sites": [["La", "3a", 0, 0, 0], ["La", "6c", 0, 0, 0.1382], ["Ni", "3b", 0, 0, 0.5], ["Ni", "18h", 0.1658, 0.8342, 0.419], ["Pd", "6c", 0, 0, 0.3322]]}}, "values": {"formation_energy_eV_per_atom": -0.352, "energy_above_hull_meV_per_atom": 70, "cohesive_energy_eV_per_atom": 4.73, "band_gap_eV": 0.0, "states_at_fermi_level_per_eV_per_atom": 0.73, "unenhanced_sommerfeld_coefficient_mJ_per_K2_per_mol_of_atoms": 1.71, "density_g_per_cm3": 9.04, "volume_Å3_per_atom": 15.93, "magnetic_order": "none", "dimensions_of_bonding": 3, "is_polar": false, "nearest_neighbours_Å": {"Ni–Ni": 2.53, "Ni–Pd": 2.61, "La–Ni": 2.88, "La–Pd": 2.94}, "neighbours": {"La1": "6 Pd at 2.94 Å, 12 Ni at 3.35 Å and 2 La at 3.51 Å", "La2": "12 Ni (6 at 2.88, 3 at 3.03 and 3 at 3.17 Å) and 4 La (3 at 3.29 and 1 at 3.51 Å)", "Ni1": "6 Ni at 2.53 Å and 6 La at 3.03 Å [icosahedron]", "Ni2": "5 Ni (3 at 2.53 and 2 at 2.57 Å), 2 Pd at 2.61 and 2.65 Å and 5 La (2 at 2.88, 1 at 3.17 and 2 at 3.35 Å) [icosahedron]", "Pd": "6 Ni (3 at 2.61 and 3 at 2.65 Å), 3 La at 2.94 Å and 3 Pd at 2.94 Å"}, "lowest_mixture_of_other_formulas": [{"formula": "LaNi5", "space_group": "P6/mmm", "share_of_atoms": 0.7, "formation_energy_eV_per_atom": -0.235, "structure_is_from": "the Materials Project"}, {"formula": "LaPd", "space_group": "Cmcm", "share_of_atoms": 0.167, "formation_energy_eV_per_atom": -0.844, "structure_is_from": "the Materials Project"}, {"formula": "La3Pd5", "space_group": "Fdd2", "share_of_atoms": 0.133, "formation_energy_eV_per_atom": -0.879, "structure_is_by_analogy": true}], "energy_above_that_mixture_meV_per_atom": 70}, "notes_on_the_results": {"notes": ["No lower state came from starting with parallel or opposed spins."]}, "run_times": {"relaxation_and_ground_state": ["The learned potential PET-OMat, first guess at the structure, which DFT may not use (12 atoms): 10 s on 4 vCPUs (AMD EPYC).", "r²SCAN single point, 8 runs (12 atoms): from 17 s (49 k-points, spin-polarised) to 70 s (196 k-points, spin-polarised, light settings) on 4 vCPUs (Intel Xeon), summing to 5.2 min.", "r²SCAN single point, 5 runs (spin-polarised, light settings): from 14 s (12 atoms, 196 k-points) to 56 s (24 atoms, 128 k-points) on 16 vCPUs, summing to 3.0 min.", "r²SCAN relaxation (12 atoms, 242 k-points, 5 steps): 12 s on 16 vCPUs (Intel Xeon).", "r²SCAN single point with band energies (12 atoms, 256 k-points, bands at 150 k-points): 12 s on 16 vCPUs (AMD EPYC).", "Together these used 77 vCPU-minutes."]}}